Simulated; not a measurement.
{"formula": "Ca3Pd2In2", "space_group": "Pbcm", "property": "relaxed structure and formation energy", "method": {"name": "r²SCAN", "program": "dft", "known_error": "On alloys and other crystals with few anions or none in our tests, it missed measured formation enthalpies by 0.05 eV per atom and volumes by 1.5% on average. Its competing phases and elements may have used any of our builds. Put on one zero, their energies agreed within 0.13 meV per atom in nine of ten, but about one magnetic run in fifty ended in another state."}, "notes": ["A learned potential took the relaxation's first steps, and DFT finished it. No distortion of lower symmetry was looked for, except any that an order of spins or orbitals brings, so the crystal may be unstable against one.", "The hull is built from a list of measured and predicted phases of these elements, in the same method. Most of those were relaxed by a learned potential and then loosely by DFT, which in a few left the potential's cell as it was.", "In our tests the cohesive energies of 22 transition metals missed by 0.4 eV per atom on average, and a compound carries its elements' errors in proportion.", "The states at the Fermi level are averaged over about 0.1 eV.", "A label such as Ca1 counts that element's sites, in the structure's order.", "The formation energy is relative to fcc Ca, fcc Pd (ferromagnetic in r²SCAN, unlike the real metal; the moments lower that metal by about 10 meV per Pd atom) and tetragonal In.", "Our list of phases has no other structure of this formula, so none was compared."], "structure": {"cell": {"a": 5.947, "b": 8.214, "c": 14.381}, "sites": [["Ca", "4d", 0.1257, 0.2467, 0.25], ["Ca", "8e", 0.3471, 0.6029, 0.095], ["Pd", "8e", 0.1332, 0.5388, 0.5922], ["In", "4c", 0.1491, 0.25, 0], ["In", "4d", 0.371, 0.8996, 0.25]], "relaxed_in": "r²SCAN", "before_relaxation": {"source": "a guess, made by putting other elements into another crystal's structure, and relaxing or resizing it with learned potentials", "space_group": "Pbcm", "cell": {"a": 6.013, "b": 8.22, "c": 14.377}, "sites": [["Ca", "4d", 0.1238, 0.2468, 0.25], ["Ca", "8e", 0.3479, 0.6024, 0.0953], ["Pd", "8e", 0.1359, 0.5386, 0.5923], ["In", "4c", 0.1443, 0.25, 0], ["In", "4d", 0.3727, 0.8988, 0.25]]}}, "values": {"formation_energy_eV_per_atom": -0.719, "energy_above_hull_meV_per_atom": 0, "cohesive_energy_eV_per_atom": 3.47, "band_gap_eV": 0.0, "states_at_fermi_level_per_eV_per_atom": 0.42, "unenhanced_sommerfeld_coefficient_mJ_per_K2_per_mol_of_atoms": 0.99, "density_g_per_cm3": 5.32, "volume_Å3_per_atom": 25.09, "magnetic_order": "none", "dimensions_of_bonding": 3, "is_polar": false, "nearest_neighbours_Å": {"Pd–In": 2.72, "Ca–Pd": 3.02, "Ca–In": 3.2}, "neighbours": {"Ca1": "5 In at 3.20 to 3.60 Å, 4 Pd at 3.26 Å and 6 Ca (2 at 3.78, 2 at 3.91 and 2 at 4.02 Å)", "Ca2": "4 Pd at 3.02 to 3.30 Å, 5 In at 3.25 to 3.51 Å and 5 Ca at 3.65 to 4.02 Å", "Pd": "3 In (2 at 2.72 and 1 at 2.75 Å), 6 Ca at 3.02 to 3.30 Å and 1 Pd at 3.15 Å", "In1": "4 Pd (2 at 2.72 and 2 at 2.75 Å) and 8 Ca at 3.41 to 3.60 Å [distorted icosahedron]", "In2": "2 Pd at 2.72 Å (113° apart) and 7 Ca at 3.20 to 3.31 Å"}, "lowest_mixture_of_other_formulas": [{"formula": "Ca2Pd2In", "space_group": "C2/c", "share_of_atoms": 0.714, "formation_energy_eV_per_atom": -0.768, "structure_is_from": "the Materials Project"}, {"formula": "CaIn", "space_group": "I4/mmm", "share_of_atoms": 0.286, "formation_energy_eV_per_atom": -0.586, "structure_is_from": "the Materials Project"}], "energy_above_that_mixture_meV_per_atom": -3}, "notes_on_the_results": {"notes": ["The relaxed crystal is itself among the listed phases, one built by analogy with a form of Ca₃Pd₂Ga₂.", "No moments survive from a start with parallel spins."]}, "run_times": {"relaxation_and_ground_state": ["The learned potential PET-MAD, first guess at the structure, which DFT may not use (28 atoms): 13 s on 4 vCPUs (AMD EPYC).", "r²SCAN single point (28 atoms, 18 k-points, spin-polarised): 1.7 min on 4 vCPUs (Intel Xeon).", "r²SCAN single point, 3 runs (28 atoms): from 7 s (48 k-points, light settings) to 45 s (48 k-points, spin-polarised, light settings) on 16 vCPUs, summing to 67 s.", "r²SCAN relaxation (28 atoms, 60 k-points, 4 steps): 16 s on 16 vCPUs (AMD EPYC).", "r²SCAN single point with band energies (28 atoms, 105 k-points, bands at 84 k-points): 76 s on 16 vCPUs (Intel Xeon).", "Together these used 50 vCPU-minutes."]}}